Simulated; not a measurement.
{"formula": "ScRhTe", "space_group": "F-43m", "property": "surface energy and band edges", "of": {"face": "(1 1 1)", "terminations": ["half a plane of Te, with Rh at 0.91 Å beneath it as cut", "half a plane of Te, with Sc at 1.81 Å beneath it as cut"]}, "method": {"name": "r²SCAN on a slab, with HSE06 for the band edges that are marked so", "program": "dft", "known_error": "In our tests on ten faces, ionisation energies were on average 0.4 eV off in HSE06 and 0.8 in r²SCAN, and up to 1.1 and 1.7 too low (MgO), and seven faces' affinities 0.3 and 0.4 eV off on average, and up to 0.9 and 1.2; the surface energy is untested."}, "notes": ["The band edges given are the crystal's own.", "The surface stress is rough: in our test on one face of a metal, it went from 0.8 to 1.9 N/m with the mesh and the thickness.", "The cut leaves half of one plane on each side, and a face that ends in a whole plane can have very different values.", "The cut breaks 17.6 Sc–Te (3.14 Å), 11.7 Rh–Te (2.72 Å) and 5.9 Sc–Rh (2.72 Å) bonds per nm², for the two new faces together.", "The slab's two sides differ, so its energy and stress are their means, and any pair of numbers is in the order of the terminations.", "The slab is bare and stoichiometric. A learned potential (PET-OMat) chose its cut and starting positions, from which r²SCAN relaxed it, with its middle held. A reconstruction may have been missed.", "The values leave out spin–orbit coupling."], "caution": "Some of these results are doubtful; see the notes after them.", "structure": {"cell": {"a": 6.276}, "sites": [["Sc", "4a", 0, 0, 0], ["Rh", "4c", 0.25, 0.25, 0.25], ["Te", "4b", 0.5, 0.5, 0.5]], "relaxed_in": "r²SCAN", "starting_structure": "a calculated one from the Materials Project", "slab": {"atoms": 36, "thickness_A": 21.7, "surface_cell": {"a": 4.44, "b": 7.69, "gamma": 90.0}}}, "values": {"mean_surface_energy_J_per_m2": 1.39, "ionisation_energy_eV": [4.82, 4.49], "electron_affinity_eV": [3.98, 3.65], "ionisation_energy_hse06_eV": [5.02, 4.45], "electron_affinity_hse06_eV": [4.03, 3.45], "work_function_eV": [4.86, 4.54], "mean_tensile_surface_stress_averaged_over_directions_N_per_m": 1.2, "outer_atoms_move_out_from_slab_middle_A": [{"Te": 0.11}, {"Te": -0.12}]}, "ground_state": {"method": "r²SCAN", "program": "dft", "energy_above_hull_meV_per_atom": 0, "magnetic_order": "none"}, "notes_on_the_results": {"notes": ["The slab has no gap, because its faces have states of their own or charge passes between them. Moments or a larger reconstruction could open a gap and lower the energy.", "The band edges in HSE06 rest on its gap for the crystal, of 0.99 eV. In our tests on eight semiconductors of Ru or Ir, HSE06's gaps were 0.3 eV wider than measured on average, and r²SCAN's were the nearer in six.", "HSE06 was run on a mesh that is coarse for a slab with no gap, so its band edges are less sure.", "Another cut of this face gives 1.42 J/m², as the mean of its two sides.", "The remaining notes are on the crystal's structure and ground state.", "Without spin–orbit coupling, a narrow gap in r²SCAN of a compound of Sb, Te, Hg or Tl can be too wide as well as too narrow."]}, "run_times": {"this_property": ["The learned potential PET-OMat, first guess at the structure, which DFT may not use (3 atoms): 7 s on 4 vCPUs (Intel Xeon).", "The learned potential PET-OMat, screening and relaxations of candidate slabs, 3 runs (at most 128 atoms): from 36 s (1 face) to 51 s (7 faces) on 16 vCPUs, summing to 2.1 min.", "r²SCAN relaxation in a fixed cell (21 atoms, 20 k-points, cell with vacuum, 5 steps): 89 s on 4 vCPUs (Intel Xeon 6975P-C).", "r²SCAN single point, 3 runs: from 9 s (6 atoms, 275 k-points) to 57 s (21 atoms, 35 k-points, cell with vacuum) on 4 vCPUs (AMD EPYC), summing to 79 s.", "r²SCAN relaxation in a fixed cell, 8 runs (cell with vacuum): from 13 s (12 atoms, 81 k-points, 4 steps) to 1.9 min (36 atoms, 45 k-points, 5 steps) on 16 vCPUs, summing to 4.8 min.", "r²SCAN relaxation in a fixed cell (12 atoms, 25 k-points, cell with vacuum, 4 steps): 28 s on 4 vCPUs (Intel Xeon).", "r²SCAN single point, 9 runs (cell with vacuum): from 18 s (30 atoms, 25 k-points) to 1.9 min (36 atoms, 104 k-points) on 16 vCPUs, summing to 6.8 min.", "r²SCAN single point, 10 runs: from 10 s (3 atoms, 490 k-points) to 2.7 min (6 atoms, 1,872 k-points) on 4 vCPUs (Intel Xeon), summing to 6.7 min.", "r²SCAN single point with band energies, 2 runs (cell with vacuum): 48 s (30 atoms, 35 k-points, bands at 26 k-points) and 59 s (42 atoms, 25 k-points, bands at 16 k-points) on 16 vCPUs (AMD EPYC).", "r²SCAN single point with band energies, 2 runs (3 atoms, bands at 1 k-point): 5 s (6×6×6 k-mesh) and 5 s (7×7×7 k-mesh) on 4 vCPUs (Intel Xeon).", "HSE06 single point with band energies (3 atoms, 6×6×6 k-mesh, bands at 1 k-point): 11 s on 16 vCPUs (AMD EPYC).", "HSE06 single point (3 atoms, 6×6×6 k-mesh): 7 s on 16 vCPUs (AMD EPYC).", "HSE06 single point, 4 runs (cell with vacuum): from 34 s (12 atoms, 25 k-points) to 1.7 min (24 atoms, 15 k-points) on 16 vCPUs (AMD EPYC), summing to 4.2 min.", "Together these used 6.0 vCPU-hours.", "These runs were for 4 cuts of its faces together."]}}